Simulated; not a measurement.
{"formula": "TiZnGa2", "space_group": "P4/mmm", "property": "relaxed structure and formation energy", "method": {"name": "r²SCAN", "program": "dft", "known_error": "On alloys and other crystals with few anions or none in our tests, it missed measured formation enthalpies by 0.05 eV per atom and volumes by 1.5% on average. Its competing phases and elements may have used one too. Put on one zero, their energies agreed within 0.13 meV per atom in nine of ten, but about one magnetic run in fifty ended in another state."}, "notes": ["A learned potential took the relaxation's first steps, and DFT finished it. No distortion of lower symmetry was looked for, except any that an order of spins or orbitals brings, so the crystal may be unstable against one.", "The hull is built from a list of measured and predicted phases of these elements, in the same method. Most of those were relaxed by a learned potential and then loosely by DFT, which in a few left the potential's cell as it was.", "In our tests the cohesive energies of 22 transition metals missed by 0.4 eV per atom on average, and a compound carries its elements' errors in proportion.", "The states at the Fermi level are averaged over about 0.1 eV.", "The formation energy is relative to ω-Ti (lower in r²SCAN than its usual form), hcp Zn and α-Ga.", "Our list of phases has no other structure of this formula, so none was compared.", "The relaxed crystal is itself among the listed phases, one from the Materials Project."], "structure": {"cell": {"a": 3.929, "c": 3.847}, "sites": [["Ti", "1a", 0, 0, 0], ["Zn", "1c", 0.5, 0.5, 0], ["Ga", "2e", 0, 0.5, 0.5]], "relaxed_in": "r²SCAN", "before_relaxation": {"source": "a calculated one from the Materials Project", "space_group": "P4/mmm", "cell": {"a": 3.93, "c": 3.85}, "sites": [["Ti", "1a", 0, 0, 0], ["Zn", "1c", 0.5, 0.5, 0], ["Ga", "2e", 0, 0.5, 0.5]]}}, "values": {"formation_energy_eV_per_atom": -0.412, "energy_above_hull_meV_per_atom": 0, "cohesive_energy_eV_per_atom": 3.37, "band_gap_eV": 0.0, "states_at_fermi_level_per_eV_per_atom": 0.26, "unenhanced_sommerfeld_coefficient_mJ_per_K2_per_mol_of_atoms": 0.62, "density_g_per_cm3": 7.07, "volume_Å3_per_atom": 14.84, "magnetic_order": "none", "dimensions_of_bonding": 3, "is_polar": false, "nearest_neighbours_Å": {"Ti–Ga": 2.75, "Zn–Ga": 2.75}, "neighbours": {"Ti": "8 Ga at 2.75 Å and 4 Zn at 2.78 Å [cuboctahedron]", "Zn": "8 Ga at 2.75 Å and 4 Ti at 2.78 Å [cuboctahedron]", "Ga": "4 Ti at 2.75 Å, 4 Zn at 2.75 Å and 4 Ga at 2.78 Å [cuboctahedron]"}, "shortest_distances_of_other_pairs_Å": {"Ti–Ti": 3.85, "Zn–Zn": 3.85}, "lowest_mixture_of_other_formulas": [{"formula": "Ti2Zn3Ga3", "space_group": "Pmmm", "share_of_atoms": 0.667, "formation_energy_eV_per_atom": -0.407, "structure_is_by_analogy": true}, {"formula": "TiGa3", "space_group": "I4/mmm", "share_of_atoms": 0.333, "formation_energy_eV_per_atom": -0.397, "structure_is_from": "the Materials Project"}], "energy_above_that_mixture_meV_per_atom": -8}, "notes_on_the_results": {"notes": ["No lower state came from starting with parallel or opposed spins. The first, coarse run had moments, which died in the relaxation."]}, "run_times": {"relaxation_and_ground_state": ["The learned potential PET-MAD, first guess at the structure, which DFT may not use (4 atoms): 23 s on 4 vCPUs (Intel Xeon).", "r²SCAN single point, 11 runs: from 7 s (4 atoms, 600 k-points, light settings) to 13 s (8 atoms, 320 k-points, spin-polarised, light settings) on 4 vCPUs (AMD EPYC), summing to 1.7 min.", "r²SCAN relaxation, 2 runs (4 atoms, 600 k-points, spin-polarised, 5 steps): 12 to 17 s each on 4 vCPUs (AMD EPYC).", "r²SCAN relaxation (4 atoms, 3,528 k-points, 4 steps): 9 s on 16 vCPUs (AMD EPYC).", "r²SCAN single point with band energies (4 atoms, 686 k-points, bands at 333 k-points): 17 s on 4 vCPUs (AMD EPYC).", "Together these used 14 vCPU-minutes."]}}